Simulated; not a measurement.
{"material": "amorphous Ta₀.₈Nd₀.₂O₂.₃ on 4H-SiC", "family": "amorphous insulators on GaN and silicon carbide", "design": {"channel": "4H-SiC", "host": "Ta", "guest": "Nd", "share": 0.2, "nitrogen": 0}, "what": "one periodic stack of amorphous Ta₀.₈Nd₀.₂O₂.₃ and 4H-SiC(0001), with two interfaces", "formula": "Nd6Ta24C120H24O81Si120", "method": "Quenched from the melt with the learned potential PET-MAD, and partly relaxed in r²SCAN (our DFT code) with the channel's inner planes held. The barriers use this stack's line-up, HSE06 edges for the channel, and dielectric-dependent PBE0 edges for the vibrating glass. The channel is two mirrored halves, whose backs are capped with hydrogen and face each other across a gap.", "check_against_measurements": {"summary": "Barriers for holes were compared with 18 photoemission values from three groups, mostly of simple oxides on GaN. A change of insulator within one group's values was 0.63 eV off, against 1.03 eV for predicting no change, but among the metal oxides alone it was hardly better than predicting no change. Barriers for electrons failed the same check (1.6 eV off, no better than no change), and oxynitrides, the interface's own dipole and the other properties are unchecked.", "properties": {"barrier for holes": {"bar": "missed, with an error in a change of 0.63 eV, where 0.5 was allowed and predicting no change gives 1.03", "least_change_taken_as_resolved": "0.65 eV"}}, "failed": {"barrier for electrons": "an error in a change of 1.63 eV, against a bar of 0.50 and 1.60 for predicting no change"}}, "known_limit": "Against 12 measured cases on GaN and SiC, ten of this method's conduction edges were within about 0.8 eV, as often high as low. MgO's was about 3 eV too low, and that of an oxide of Al and Ti 1.5 eV too high. So a change in the barrier for electrons between insulators was no better than predicting none. Where our DFT code holds a lanthanide's 4f shell in the core, it uses pslibrary's PAW files with an added f projector. That projector was set by agreement with VASP, so a repeat in VASP isn't wholly independent.", "caveats": ["The learned potential treated Nd as La. DFT has Nd with its 4f shell in the core, so the edges leave out any 4f levels.", "By our own rule, a cell is partly crystallised if its cations' strongest Bragg peak is over half a perfect crystal's. Glassy ones have 0.15 to 0.4 of it, and some lie between.", "The hybrid's gaps of these glasses can miss those of real films by about 2 eV either way. Silica's is 9.9 eV against a measured 8.9 (Afanas'ev and Stesmans, 2000), and MgO's barriers on GaN are 2.3 eV for holes and 0.1 for electrons, against a measured 1.2 and 2.8 (Supardan and colleagues, 2019)."], "quench_ps": 13.8, "partly_crystallised": false, "strongest_bragg_peak_of_the_cations": 0.237, "barriers_ev": {"electrons": 0.542, "holes": 1.959}, "r2scan_gap_at_one_k_point_ev": 2.216, "largest_force_left_ev_angstrom": 0.771, "structure_from_learned_potential": {"lattice_angstrom": [[9.228, 5.328, 0.0], [-9.228, 5.328, 0.0], [0.0, 0.0, 46.12]], "sites_fractional": [["Si", 0.0061, 0.5034, 0.5943], ["Si", 0.1667, 0.8352, 0.5945], ["Si", 0.9999, 0.0002, 0.5948], ["Si", 0.1657, 0.3329, 0.595], ["Si", 0.3399, 0.6696, 0.5951], ["Si", 0.3328, 0.1698, 0.5943], ["Si", 0.5028, 0.5035, 0.5937], ["Si", 0.6697, 0.8383, 0.5916], ["Si", 0.5032, 0.0039, 0.5948], ["Si", 0.6678, 0.3335, 0.5952], ["Si", 0.8372, 0.6728, 0.5947], ["Si", 0.836, 0.1736, 0.5946], ["C", 0.1721, 0.67, 0.5812], ["C", 0.3351, 0.0028, 0.5816], ["C", 0.1657, 0.1678, 0.5808], ["C", 0.3334, 0.5003, 0.5813], ["C", 0.5008, 0.8365, 0.5803], ["C", 0.502, 0.3358, 0.5813], ["C", 0.6695, 0.6692, 0.58], ["C", 0.8368, 0.0059, 0.5808], ["C", 0.6682, 0.1688, 0.5804], ["C", 0.8361, 0.5029, 0.5823], ["C", 0.0018, 0.8361, 0.5803], ["C", 0.0029, 0.3364, 0.5804], ["Si", 0.1678, 0.6671, 0.5399], ["Si", 0.3336, 0.0005, 0.5401], ["Si", 0.1661, 0.1667, 0.5398], ["Si", 0.3328, 0.4998, 0.5399], ["Si", 0.4995, 0.8339, 0.5394], ["Si", 0.5004, 0.3336, 0.5399], ["Si", 0.6674, 0.6668, 0.5393], ["Si", 0.8344, 0.0015, 0.5397], ["Si", 0.6668, 0.1669, 0.5397], ["Si", 0.8337, 0.5004, 0.5403], ["Si", 0.0002, 0.8339, 0.5396], ["Si", 0.0005, 0.3337, 0.5397], ["C", 0.1667, 0.5, 0.5261], ["C", 0.3333, 0.8333, 0.5261], ["C", 0.1667, 1.0, 0.5261], ["C", 0.3333, 0.3333, 0.5261], ["C", 0.5, 0.6667, 0.5261], ["C", 0.5, 0.1667, 0.5261], ["C", 0.6667, 0.5, 0.5261], ["C", 0.8333, 0.8333, 0.5261], ["C", 0.6667, 1.0, 0.5261], ["C", 0.8333, 0.3333, 0.5261], ["C", 0.0, 0.6667, 0.5261], ["C", 0.0, 0.1667, 0.5261], ["Si", 0.1667, 0.5, 0.485], ["Si", 0.3333, 0.8333, 0.485], ["Si", 0.1667, 1.0, 0.485], ["Si", 0.3333, 0.3333, 0.485], ["Si", 0.5, 0.6667, 0.485], ["Si", 0.5, 0.1667, 0.485], ["Si", 0.6667, 0.5, 0.485], ["Si", 0.8333, 0.8333, 0.485], ["Si", 0.6667, 1.0, 0.485], ["Si", 0.8333, 0.3333, 0.485], ["Si", 0.0, 0.6667, 0.485], ["Si", 0.0, 0.1667, 0.485], ["C", 0.1667, 0.6667, 0.4713], ["C", 0.3333, 0.0, 0.4713], ["C", 0.1667, 0.1667, 0.4713], ["C", 0.3333, 0.5, 0.4713], ["C", 0.5, 0.8333, 0.4713], ["C", 0.5, 0.3333, 0.4713], ["C", 0.6667, 0.6667, 0.4713], ["C", 0.8333, 0.0, 0.4713], ["C", 0.6667, 0.1667, 0.4713], ["C", 0.8333, 0.5, 0.4713], ["C", 0.0, 0.8333, 0.4713], ["C", 0.0, 0.3333, 0.4713], ["Si", 0.1667, 0.6667, 0.4304], ["Si", 0.3333, 0.0, 0.4304], ["Si", 0.1667, 0.1667, 0.4304], ["Si", 0.3333, 0.5, 0.4304], ["Si", 0.5, 0.8333, 0.4304], ["Si", 0.5, 0.3333, 0.4304], ["Si", 0.6667, 0.6667, 0.4304], ["Si", 0.8333, 0.0, 0.4304], ["Si", 0.6667, 0.1667, 0.4304], ["Si", 0.8333, 0.5, 0.4304], ["Si", 0.0, 0.8333, 0.4304], ["Si", 0.0, 0.3333, 0.4304], ["C", 1.0, 0.5, 0.4169], ["C", 0.1667, 0.8333, 0.4169], ["C", 0.0, 0.0, 0.4169], ["C", 0.1667, 0.3333, 0.4169], ["C", 0.3333, 0.6667, 0.4169], ["C", 0.3333, 0.1667, 0.4169], ["C", 0.5, 0.5, 0.4169], ["C", 0.6667, 0.8333, 0.4169], ["C", 0.5, 1.0, 0.4169], ["C", 0.6667, 0.3333, 0.4169], ["C", 0.8333, 0.6667, 0.4169], ["C", 0.8333, 0.1667, 0.4169], ["Si", 1.0, 0.5, 0.3758], ["Si", 0.1667, 0.8333, 0.3758], ["Si", 0.0, 0.0, 0.3758], ["Si", 0.1667, 0.3333, 0.3758], ["Si", 0.3333, 0.6667, 0.3758], ["Si", 0.3333, 0.1667, 0.3758], ["Si", 0.5, 0.5, 0.3758], ["Si", 0.6667, 0.8333, 0.3758], ["Si", 0.5, 1.0, 0.3758], ["Si", 0.6667, 0.3333, 0.3758], ["Si", 0.8333, 0.6667, 0.3758], ["Si", 0.8333, 0.1667, 0.3758], ["C", 0.1667, 0.6667, 0.3621], ["C", 0.3333, 0.0, 0.3621], ["C", 0.1667, 0.1667, 0.3621], ["C", 0.3333, 0.5, 0.3621], ["C", 0.5, 0.8333, 0.3621], ["C", 0.5, 0.3333, 0.3621], ["C", 0.6667, 0.6667, 0.3621], ["C", 0.8333, 0.0, 0.3621], ["C", 0.6667, 0.1667, 0.3621], ["C", 0.8333, 0.5, 0.3621], ["C", 0.0, 0.8333, 0.3621], ["C", 0.0, 0.3333, 0.3621], ["H", 0.1667, 0.6667, 0.3389], ["H", 0.3333, 0.0, 0.3389], ["H", 0.1667, 0.1667, 0.3389], ["H", 0.3333, 0.5, 0.3389], ["H", 0.5, 0.8333, 0.3389], ["H", 0.5, 0.3333, 0.3389], ["H", 0.6667, 0.6667, 0.3389], ["H", 0.8333, 0.0, 0.3389], ["H", 0.6667, 0.1667, 0.3389], ["H", 0.8333, 0.5, 0.3389], ["H", 0.0, 0.8333, 0.3389], ["H", 0.0, 0.3333, 0.3389], ["Si", 0.9949, 0.5016, 0.9998], ["Si", 0.1664, 0.838, 0.9997], ["Si", 0.9995, 0.0088, 0.999], ["Si", 0.1643, 0.3373, 0.0019], ["Si", 0.3322, 0.6666, 0.0006], ["Si", 0.3325, 0.1655, 0.9995], ["Si", 0.4934, 0.498, 0.9995], ["Si", 0.6631, 0.8378, 0.9996], ["Si", 0.4983, 0.0008, 0.0005], ["Si", 0.6672, 0.336, 0.0002], ["Si", 0.8351, 0.674, 0.9994], ["Si", 0.8329, 0.1709, 0.0001], ["C", 0.1653, 0.6684, 0.0125], ["C", 0.3333, 0.0016, 0.0141], ["C", 0.1677, 0.1704, 0.0134], ["C", 0.3316, 0.502, 0.0144], ["C", 0.497, 0.8338, 0.0141], ["C", 0.4985, 0.3342, 0.0128], ["C", 0.6636, 0.6682, 0.0117], ["C", 0.831, 0.0024, 0.0132], ["C", 0.6656, 0.1678, 0.0135], ["C", 0.8312, 0.5054, 0.0138], ["C", 0.0, 0.8401, 0.013], ["C", 0.9976, 0.3358, 0.0143], ["Si", 0.1665, 0.667, 0.0542], ["Si", 0.3334, 0.0003, 0.0547], ["Si", 0.1669, 0.1668, 0.0545], ["Si", 0.3332, 0.5006, 0.0551], ["Si", 0.4994, 0.8334, 0.0548], ["Si", 0.4997, 0.3334, 0.0542], ["Si", 0.6662, 0.6668, 0.0539], ["Si", 0.8329, 0.0003, 0.0543], ["Si", 0.6665, 0.1667, 0.0545], ["Si", 0.833, 0.5013, 0.0545], ["Si", 0.0, 0.8347, 0.0542], ["Si", 0.9993, 0.3337, 0.0549], ["C", 0.1667, 0.5, 0.0681], ["C", 0.3333, 0.8333, 0.0681], ["C", 0.1667, 1.0, 0.0681], ["C", 0.3333, 0.3333, 0.0681], ["C", 0.5, 0.6667, 0.0681], ["C", 0.5, 0.1667, 0.0681], ["C", 0.6667, 0.5, 0.0681], ["C", 0.8333, 0.8333, 0.0681], ["C", 0.6667, 1.0, 0.0681], ["C", 0.8333, 0.3333, 0.0681], ["C", 0.0, 0.6667, 0.0681], ["C", 0.0, 0.1667, 0.0681], ["Si", 0.1667, 0.5, 0.1092], ["Si", 0.3333, 0.8333, 0.1092], ["Si", 0.1667, 1.0, 0.1092], ["Si", 0.3333, 0.3333, 0.1092], ["Si", 0.5, 0.6667, 0.1092], ["Si", 0.5, 0.1667, 0.1092], ["Si", 0.6667, 0.5, 0.1092], ["Si", 0.8333, 0.8333, 0.1092], ["Si", 0.6667, 1.0, 0.1092], ["Si", 0.8333, 0.3333, 0.1092], ["Si", 0.0, 0.6667, 0.1092], ["Si", 0.0, 0.1667, 0.1092], ["C", 0.1667, 0.6667, 0.1229], ["C", 0.3333, 0.0, 0.1229], ["C", 0.1667, 0.1667, 0.1229], ["C", 0.3333, 0.5, 0.1229], ["C", 0.5, 0.8333, 0.1229], ["C", 0.5, 0.3333, 0.1229], ["C", 0.6667, 0.6667, 0.1229], ["C", 0.8333, 0.0, 0.1229], ["C", 0.6667, 0.1667, 0.1229], ["C", 0.8333, 0.5, 0.1229], ["C", 0.0, 0.8333, 0.1229], ["C", 0.0, 0.3333, 0.1229], ["Si", 0.1667, 0.6667, 0.1638], ["Si", 0.3333, 0.0, 0.1638], ["Si", 0.1667, 0.1667, 0.1638], ["Si", 0.3333, 0.5, 0.1638], ["Si", 0.5, 0.8333, 0.1638], ["Si", 0.5, 0.3333, 0.1638], ["Si", 0.6667, 0.6667, 0.1638], ["Si", 0.8333, 0.0, 0.1638], ["Si", 0.6667, 0.1667, 0.1638], ["Si", 0.8333, 0.5, 0.1638], ["Si", 0.0, 0.8333, 0.1638], ["Si", 0.0, 0.3333, 0.1638], ["C", 1.0, 0.5, 0.1773], ["C", 0.1667, 0.8333, 0.1773], ["C", 0.0, 0.0, 0.1773], ["C", 0.1667, 0.3333, 0.1773], ["C", 0.3333, 0.6667, 0.1773], ["C", 0.3333, 0.1667, 0.1773], ["C", 0.5, 0.5, 0.1773], ["C", 0.6667, 0.8333, 0.1773], ["C", 0.5, 1.0, 0.1773], ["C", 0.6667, 0.3333, 0.1773], ["C", 0.8333, 0.6667, 0.1773], ["C", 0.8333, 0.1667, 0.1773], ["Si", 1.0, 0.5, 0.2184], ["Si", 0.1667, 0.8333, 0.2184], ["Si", 0.0, 0.0, 0.2184], ["Si", 0.1667, 0.3333, 0.2184], ["Si", 0.3333, 0.6667, 0.2184], ["Si", 0.3333, 0.1667, 0.2184], ["Si", 0.5, 0.5, 0.2184], ["Si", 0.6667, 0.8333, 0.2184], ["Si", 0.5, 1.0, 0.2184], ["Si", 0.6667, 0.3333, 0.2184], ["Si", 0.8333, 0.6667, 0.2184], ["Si", 0.8333, 0.1667, 0.2184], ["C", 0.1667, 0.6667, 0.2321], ["C", 0.3333, 0.0, 0.2321], ["C", 0.1667, 0.1667, 0.2321], ["C", 0.3333, 0.5, 0.2321], ["C", 0.5, 0.8333, 0.2321], ["C", 0.5, 0.3333, 0.2321], ["C", 0.6667, 0.6667, 0.2321], ["C", 0.8333, 0.0, 0.2321], ["C", 0.6667, 0.1667, 0.2321], ["C", 0.8333, 0.5, 0.2321], ["C", 0.0, 0.8333, 0.2321], ["C", 0.0, 0.3333, 0.2321], ["H", 0.1667, 0.6667, 0.2553], ["H", 0.3333, 0.0, 0.2553], ["H", 0.1667, 0.1667, 0.2553], ["H", 0.3333, 0.5, 0.2553], ["H", 0.5, 0.8333, 0.2553], ["H", 0.5, 0.3333, 0.2553], ["H", 0.6667, 0.6667, 0.2553], ["H", 0.8333, 0.0, 0.2553], ["H", 0.6667, 0.1667, 0.2553], ["H", 0.8333, 0.5, 0.2553], ["H", 0.0, 0.8333, 0.2553], ["H", 0.0, 0.3333, 0.2553], ["O", 0.1224, 0.511, 0.6845], ["O", 0.8582, 0.0438, 0.9099], ["O", 0.8407, 0.1972, 0.6298], ["Ta", 0.5455, 0.6864, 0.6526], ["O", 0.1136, 0.6375, 0.8198], ["Ta", 0.0059, 0.3622, 0.6592], ["O", 0.2094, 0.8115, 0.8678], ["O", 0.5264, 0.1712, 0.6845], ["O", 0.745, 0.5436, 0.8516], ["O", 0.3994, 0.5749, 0.7993], ["O", 0.985, 0.7024, 0.6824], ["O", 0.9957, 0.0296, 0.7666], ["Ta", 0.9297, 0.6106, 0.8338], ["O", 0.4236, 0.6444, 0.7391], ["O", 0.3198, 0.1789, 0.6294], ["O", 0.4009, 0.3866, 0.749], ["Ta", 0.2928, 0.0049, 0.9341], ["Ta", 0.9392, 0.8223, 0.6626], ["O", 0.4481, 0.0996, 0.8483], ["O", 0.8805, 0.1746, 0.733], ["O", 0.9733, 0.4916, 0.9654], ["O", 0.9112, 0.3468, 0.7792], ["O", 0.1704, 0.8511, 0.9648], ["O", 0.981, 0.804, 0.8319], ["O", 0.6665, 0.0002, 0.859], ["O", 0.7082, 0.6599, 0.7343], ["O", 0.9786, 0.3383, 0.9206], ["O", 0.5415, 0.5632, 0.686], ["Ta", 0.1611, 0.6417, 0.885], ["O", 0.3699, 0.138, 0.904], ["O", 0.7025, 0.0423, 0.6787], ["O", 0.8273, 0.7788, 0.9016], ["O", 0.305, 0.6182, 0.8546], ["O", 0.6094, 0.115, 0.7883], ["Ta", 0.4475, 0.5867, 0.8748], ["O", 0.8459, 0.6935, 0.6301], ["O", 0.4353, 0.869, 0.8147], ["O", 0.1626, 0.3468, 0.9662], ["O", 0.6439, 0.8473, 0.9643], ["O", 0.9458, 0.9391, 0.7114], ["Nd", 0.2355, 0.7544, 0.6669], ["O", 0.1574, 0.8264, 0.6296], ["O", 0.1066, 0.9255, 0.9161], ["O", 0.9093, 0.9748, 0.8536], ["O", 0.8361, 0.5347, 0.7983], ["O", 0.8033, 0.5176, 0.9171], ["Ta", 0.8904, 0.828, 0.7475], ["O", 0.2895, 0.5723, 0.9086], ["Ta", 0.3168, 0.4425, 0.9346], ["O", 0.6207, 0.7253, 0.8565], ["Ta", 0.4826, 0.8249, 0.9402], ["O", 0.1474, 0.0761, 0.8178], ["O", 0.1348, 0.9856, 0.6733], ["O", 0.6998, 0.9025, 0.7297], ["O", 0.3297, 0.1486, 0.9641], ["O", 0.4757, 0.7622, 0.6831], ["O", 0.3647, 0.6758, 0.6312], ["Nd", 0.5361, 0.3646, 0.712], ["O", 0.0742, 0.6679, 0.9176], ["O", 0.2233, 0.6261, 0.7711], ["O", 0.5527, 0.3486, 0.7958], ["O", 0.7538, 0.8054, 0.675], ["Ta", 0.8457, 0.0495, 0.7029], ["O", 0.6761, 0.3302, 0.9652], ["O", 0.7258, 0.3769, 0.7455], ["O", 0.845, 0.1853, 0.9642], ["O", 0.8114, 0.7961, 0.7881], ["O", 0.1846, 0.2607, 0.9183], ["Ta", 0.5856, 0.0718, 0.8297], ["O", 0.514, 0.0139, 0.6306], ["Ta", 0.648, 0.1681, 0.6576], ["O", 0.507, 0.5228, 0.6291], ["O", 0.0129, 0.1876, 0.6771], ["Ta", 0.7038, 0.3214, 0.7854], ["Nd", 0.1993, 0.0188, 0.863], ["O", 0.1516, 0.3201, 0.6314], ["Ta", 0.5772, 0.7157, 0.7151], ["O", 0.5655, 0.794, 0.9065], ["Nd", 0.5993, 0.3306, 0.8775], ["Ta", 0.9893, 0.179, 0.9362], ["Ta", 0.188, 0.1706, 0.6587], ["Ta", 0.7539, 0.9069, 0.8793], ["O", 0.7197, 0.2729, 0.8325], ["O", 0.6602, 0.3163, 0.6304], ["O", 0.1632, 0.3222, 0.7905], ["Ta", 0.9833, 0.2194, 0.772], ["O", 0.0001, 0.9948, 0.6305], ["O", 0.3472, 0.6618, 0.9635], ["O", 0.6877, 0.2316, 0.91], ["O", 0.8501, 0.699, 0.9637], ["O", 0.0265, 0.5022, 0.6298], ["O", 0.1209, 0.3836, 0.7405], ["Nd", 0.6148, 0.5719, 0.8106], ["Ta", 0.2945, 0.4667, 0.7622], ["O", 0.4598, 0.4814, 0.9645], ["O", 0.9849, 0.5236, 0.8672], ["Ta", 0.2973, 0.6781, 0.809], ["O", 0.4685, 0.479, 0.9081], ["O", 0.3624, 0.8779, 0.9192], ["Ta", 0.8194, 0.3645, 0.9356], ["O", 0.9986, 0.041, 0.964], ["O", 0.8346, 0.327, 0.677], ["O", 0.4901, 0.9866, 0.9645], ["O", 0.3119, 0.2779, 0.6864], ["Nd", 0.9921, 0.5178, 0.7383], ["O", 0.4363, 0.4415, 0.8528], ["Ta", 0.9288, 0.7255, 0.926], ["O", 0.0045, 0.7492, 0.7488], ["O", 0.664, 0.8358, 0.6269], ["O", 0.8811, 0.1023, 0.8059], ["Ta", 0.9546, 0.97, 0.8112]]}, "structure_after_r2scan": {"lattice_angstrom": [[9.228, 5.328, 0.0], [-9.228, 5.328, 0.0], [0.0, 0.0, 46.12]], "sites_fractional": [["Si", 0.003, 0.4979, 0.595], ["Si", 0.1618, 0.8298, 0.5945], ["Si", 0.001, 0.998, 0.5942], ["Si", 0.1643, 0.3294, 0.5949], ["Si", 0.3333, 0.6652, 0.5939], ["Si", 0.331, 0.1666, 0.5944], ["Si", 0.501, 0.5004, 0.5939], ["Si", 0.665, 0.8329, 0.5921], ["Si", 0.5001, 0.9973, 0.5943], ["Si", 0.6646, 0.3268, 0.5958], ["Si", 0.8313, 0.6665, 0.5941], ["Si", 0.8333, 0.1675, 0.5941], ["C", 0.1658, 0.6657, 0.5809], ["C", 0.3317, 0.9982, 0.582], ["C", 0.1656, 0.1657, 0.5803], ["C", 0.3317, 0.4963, 0.5812], ["C", 0.4984, 0.8323, 0.5798], ["C", 0.5007, 0.3325, 0.5816], ["C", 0.6662, 0.6657, 0.5797], ["C", 0.8342, 0.0004, 0.5811], ["C", 0.6657, 0.1639, 0.5803], ["C", 0.8329, 0.4975, 0.5828], ["C", 0.9982, 0.831, 0.5801], ["C", 0.0007, 0.3322, 0.5806], ["Si", 0.1664, 0.6664, 0.5399], ["Si", 0.3328, 0.9995, 0.5402], ["Si", 0.1663, 0.1666, 0.5397], ["Si", 0.3326, 0.4987, 0.5399], ["Si", 0.4995, 0.8334, 0.5394], ["Si", 0.5002, 0.3332, 0.5401], ["Si", 0.6666, 0.6663, 0.5393], ["Si", 0.8337, 0.0005, 0.5398], ["Si", 0.6664, 0.1662, 0.5397], ["Si", 0.8332, 0.4993, 0.5405], ["Si", 0.9997, 0.8329, 0.5396], ["Si", 0.0003, 0.3332, 0.5397], ["C", 0.1667, 0.5, 0.5261], ["C", 0.3333, 0.8333, 0.5261], ["C", 0.1667, 1.0, 0.5261], ["C", 0.3333, 0.3333, 0.5261], ["C", 0.5, 0.6667, 0.5261], ["C", 0.5, 0.1667, 0.5261], ["C", 0.6667, 0.5, 0.5261], ["C", 0.8333, 0.8333, 0.5261], ["C", 0.6667, 1.0, 0.5261], ["C", 0.8333, 0.3333, 0.5261], ["C", 0.0, 0.6667, 0.5261], ["C", 0.0, 0.1667, 0.5261], ["Si", 0.1667, 0.5, 0.485], ["Si", 0.3333, 0.8333, 0.485], ["Si", 0.1667, 1.0, 0.485], ["Si", 0.3333, 0.3333, 0.485], ["Si", 0.5, 0.6667, 0.485], ["Si", 0.5, 0.1667, 0.485], ["Si", 0.6667, 0.5, 0.485], ["Si", 0.8333, 0.8333, 0.485], ["Si", 0.6667, 1.0, 0.485], ["Si", 0.8333, 0.3333, 0.485], ["Si", 0.0, 0.6667, 0.485], ["Si", 0.0, 0.1667, 0.485], ["C", 0.1667, 0.6667, 0.4713], ["C", 0.3333, 0.0, 0.4713], ["C", 0.1667, 0.1667, 0.4713], ["C", 0.3333, 0.5, 0.4713], ["C", 0.5, 0.8333, 0.4713], ["C", 0.5, 0.3333, 0.4713], ["C", 0.6667, 0.6667, 0.4713], ["C", 0.8333, 0.0, 0.4713], ["C", 0.6667, 0.1667, 0.4713], ["C", 0.8333, 0.5, 0.4713], ["C", 0.0, 0.8333, 0.4713], ["C", 0.0, 0.3333, 0.4713], ["Si", 0.1667, 0.6667, 0.4304], ["Si", 0.3333, 0.0, 0.4304], ["Si", 0.1667, 0.1667, 0.4304], ["Si", 0.3333, 0.5, 0.4304], ["Si", 0.5, 0.8333, 0.4304], ["Si", 0.5, 0.3333, 0.4304], ["Si", 0.6667, 0.6667, 0.4304], ["Si", 0.8333, 0.0, 0.4304], ["Si", 0.6667, 0.1667, 0.4304], ["Si", 0.8333, 0.5, 0.4304], ["Si", 0.0, 0.8333, 0.4304], ["Si", 0.0, 0.3333, 0.4304], ["C", 1.0, 0.5, 0.4169], ["C", 0.1667, 0.8333, 0.4169], ["C", 0.0, 0.0, 0.4169], ["C", 0.1667, 0.3333, 0.4169], ["C", 0.3333, 0.6667, 0.4169], ["C", 0.3333, 0.1667, 0.4169], ["C", 0.5, 0.5, 0.4169], ["C", 0.6667, 0.8333, 0.4169], ["C", 0.5, 1.0, 0.4169], ["C", 0.6667, 0.3333, 0.4169], ["C", 0.8333, 0.6667, 0.4169], ["C", 0.8333, 0.1667, 0.4169], ["Si", 1.0, 0.5, 0.3758], ["Si", 0.1667, 0.8333, 0.3758], ["Si", 0.0, 0.0, 0.3758], ["Si", 0.1667, 0.3333, 0.3758], ["Si", 0.3333, 0.6667, 0.3758], ["Si", 0.3333, 0.1667, 0.3758], ["Si", 0.5, 0.5, 0.3758], ["Si", 0.6667, 0.8333, 0.3758], ["Si", 0.5, 1.0, 0.3758], ["Si", 0.6667, 0.3333, 0.3758], ["Si", 0.8333, 0.6667, 0.3758], ["Si", 0.8333, 0.1667, 0.3758], ["C", 0.1667, 0.6667, 0.3621], ["C", 0.3333, 0.0, 0.3621], ["C", 0.1667, 0.1667, 0.3621], ["C", 0.3333, 0.5, 0.3621], ["C", 0.5, 0.8333, 0.3621], ["C", 0.5, 0.3333, 0.3621], ["C", 0.6667, 0.6667, 0.3621], ["C", 0.8333, 0.0, 0.3621], ["C", 0.6667, 0.1667, 0.3621], ["C", 0.8333, 0.5, 0.3621], ["C", 0.0, 0.8333, 0.3621], ["C", 0.0, 0.3333, 0.3621], ["H", 0.1667, 0.6667, 0.3389], ["H", 0.3333, 0.0, 0.3389], ["H", 0.1667, 0.1667, 0.3389], ["H", 0.3333, 0.5, 0.3389], ["H", 0.5, 0.8333, 0.3389], ["H", 0.5, 0.3333, 0.3389], ["H", 0.6667, 0.6667, 0.3389], ["H", 0.8333, 0.0, 0.3389], ["H", 0.6667, 0.1667, 0.3389], ["H", 0.8333, 0.5, 0.3389], ["H", 0.0, 0.8333, 0.3389], ["H", 0.0, 0.3333, 0.3389], ["Si", 0.9947, 0.4992, 0.9998], ["Si", 0.1628, 0.8344, 0.9995], ["Si", 0.9978, 0.0046, 0.9995], ["Si", 0.1648, 0.3348, 0.0007], ["Si", 0.3326, 0.6673, 0.0006], ["Si", 0.3318, 0.1656, 0.999], ["Si", 0.4944, 0.4973, 0.9994], ["Si", 0.6646, 0.8386, 0.0006], ["Si", 0.4968, 0.0006, 0.0006], ["Si", 0.6669, 0.3339, 0.0002], ["Si", 0.834, 0.6698, 1.0], ["Si", 0.833, 0.1691, 0.0002], ["C", 0.1646, 0.6671, 0.0125], ["C", 0.3306, 0.0004, 0.0135], ["C", 0.1671, 0.1684, 0.0132], ["C", 0.3313, 0.5009, 0.0137], ["C", 0.4971, 0.8343, 0.0144], ["C", 0.4984, 0.3329, 0.0126], ["C", 0.6637, 0.6674, 0.0117], ["C", 0.832, 0.0023, 0.0138], ["C", 0.6653, 0.1663, 0.0135], ["C", 0.8308, 0.5023, 0.0141], ["C", 0.9985, 0.8372, 0.0133], ["C", 0.999, 0.3346, 0.0138], ["Si", 0.1662, 0.6666, 0.0541], ["Si", 0.3327, 0.0002, 0.0545], ["Si", 0.1668, 0.1666, 0.0543], ["Si", 0.3328, 0.5001, 0.0547], ["Si", 0.4994, 0.8335, 0.0549], ["Si", 0.4996, 0.3331, 0.0541], ["Si", 0.666, 0.6664, 0.054], ["Si", 0.8331, 0.0005, 0.0546], ["Si", 0.6665, 0.1662, 0.0545], ["Si", 0.8328, 0.5005, 0.0546], ["Si", 1.0, 0.8343, 0.0543], ["Si", 0.9998, 0.3334, 0.0546], ["C", 0.1667, 0.5, 0.0681], ["C", 0.3333, 0.8333, 0.0681], ["C", 0.1667, 1.0, 0.0681], ["C", 0.3333, 0.3333, 0.0681], ["C", 0.5, 0.6667, 0.0681], ["C", 0.5, 0.1667, 0.0681], ["C", 0.6667, 0.5, 0.0681], ["C", 0.8333, 0.8333, 0.0681], ["C", 0.6667, 1.0, 0.0681], ["C", 0.8333, 0.3333, 0.0681], ["C", 0.0, 0.6667, 0.0681], ["C", 0.0, 0.1667, 0.0681], ["Si", 0.1667, 0.5, 0.1092], ["Si", 0.3333, 0.8333, 0.1092], ["Si", 0.1667, 1.0, 0.1092], ["Si", 0.3333, 0.3333, 0.1092], ["Si", 0.5, 0.6667, 0.1092], ["Si", 0.5, 0.1667, 0.1092], ["Si", 0.6667, 0.5, 0.1092], ["Si", 0.8333, 0.8333, 0.1092], ["Si", 0.6667, 1.0, 0.1092], ["Si", 0.8333, 0.3333, 0.1092], ["Si", 0.0, 0.6667, 0.1092], ["Si", 0.0, 0.1667, 0.1092], ["C", 0.1667, 0.6667, 0.1229], ["C", 0.3333, 0.0, 0.1229], ["C", 0.1667, 0.1667, 0.1229], ["C", 0.3333, 0.5, 0.1229], ["C", 0.5, 0.8333, 0.1229], ["C", 0.5, 0.3333, 0.1229], ["C", 0.6667, 0.6667, 0.1229], ["C", 0.8333, 0.0, 0.1229], ["C", 0.6667, 0.1667, 0.1229], ["C", 0.8333, 0.5, 0.1229], ["C", 0.0, 0.8333, 0.1229], ["C", 0.0, 0.3333, 0.1229], ["Si", 0.1667, 0.6667, 0.1638], ["Si", 0.3333, 0.0, 0.1638], ["Si", 0.1667, 0.1667, 0.1638], ["Si", 0.3333, 0.5, 0.1638], ["Si", 0.5, 0.8333, 0.1638], ["Si", 0.5, 0.3333, 0.1638], ["Si", 0.6667, 0.6667, 0.1638], ["Si", 0.8333, 0.0, 0.1638], ["Si", 0.6667, 0.1667, 0.1638], ["Si", 0.8333, 0.5, 0.1638], ["Si", 0.0, 0.8333, 0.1638], ["Si", 0.0, 0.3333, 0.1638], ["C", 1.0, 0.5, 0.1773], ["C", 0.1667, 0.8333, 0.1773], ["C", 0.0, 0.0, 0.1773], ["C", 0.1667, 0.3333, 0.1773], ["C", 0.3333, 0.6667, 0.1773], ["C", 0.3333, 0.1667, 0.1773], ["C", 0.5, 0.5, 0.1773], ["C", 0.6667, 0.8333, 0.1773], ["C", 0.5, 1.0, 0.1773], ["C", 0.6667, 0.3333, 0.1773], ["C", 0.8333, 0.6667, 0.1773], ["C", 0.8333, 0.1667, 0.1773], ["Si", 1.0, 0.5, 0.2184], ["Si", 0.1667, 0.8333, 0.2184], ["Si", 0.0, 0.0, 0.2184], ["Si", 0.1667, 0.3333, 0.2184], ["Si", 0.3333, 0.6667, 0.2184], ["Si", 0.3333, 0.1667, 0.2184], ["Si", 0.5, 0.5, 0.2184], ["Si", 0.6667, 0.8333, 0.2184], ["Si", 0.5, 1.0, 0.2184], ["Si", 0.6667, 0.3333, 0.2184], ["Si", 0.8333, 0.6667, 0.2184], ["Si", 0.8333, 0.1667, 0.2184], ["C", 0.1667, 0.6667, 0.2321], ["C", 0.3333, 0.0, 0.2321], ["C", 0.1667, 0.1667, 0.2321], ["C", 0.3333, 0.5, 0.2321], ["C", 0.5, 0.8333, 0.2321], ["C", 0.5, 0.3333, 0.2321], ["C", 0.6667, 0.6667, 0.2321], ["C", 0.8333, 0.0, 0.2321], ["C", 0.6667, 0.1667, 0.2321], ["C", 0.8333, 0.5, 0.2321], ["C", 0.0, 0.8333, 0.2321], ["C", 0.0, 0.3333, 0.2321], ["H", 0.1667, 0.6667, 0.2553], ["H", 0.3333, 0.0, 0.2553], ["H", 0.1667, 0.1667, 0.2553], ["H", 0.3333, 0.5, 0.2553], ["H", 0.5, 0.8333, 0.2553], ["H", 0.5, 0.3333, 0.2553], ["H", 0.6667, 0.6667, 0.2553], ["H", 0.8333, 0.0, 0.2553], ["H", 0.6667, 0.1667, 0.2553], ["H", 0.8333, 0.5, 0.2553], ["H", 0.0, 0.8333, 0.2553], ["H", 0.0, 0.3333, 0.2553], ["O", 0.114, 0.4836, 0.6858], ["O", 0.8455, 0.021, 0.9104], ["O", 0.8364, 0.1852, 0.6297], ["Ta", 0.6103, 0.68, 0.6549], ["O", 0.1046, 0.5796, 0.821], ["Ta", 0.9949, 0.3406, 0.6594], ["O", 0.2326, 0.743, 0.8688], ["O", 0.5179, 0.1426, 0.6841], ["O", 0.7385, 0.503, 0.8503], ["O", 0.4129, 0.5533, 0.7974], ["O", 0.0179, 0.6964, 0.6804], ["O", 0.0133, 0.9886, 0.7718], ["Ta", 0.9269, 0.5652, 0.8353], ["O", 0.3768, 0.6248, 0.733], ["O", 0.3187, 0.1742, 0.6297], ["O", 0.4419, 0.4323, 0.7413], ["Ta", 0.3044, 0.9973, 0.9347], ["Ta", 0.9855, 0.8163, 0.6577], ["O", 0.4551, 0.0583, 0.8506], ["O", 0.8854, 0.1058, 0.7353], ["O", 0.9744, 0.4873, 0.9653], ["O", 0.9132, 0.2993, 0.778], ["O", 0.1581, 0.8413, 0.9639], ["O", 0.0017, 0.7634, 0.8379], ["O", 0.6688, 0.956, 0.8581], ["O", 0.6986, 0.6499, 0.7472], ["O", 0.9825, 0.3253, 0.9198], ["O", 0.6111, 0.557, 0.6897], ["Ta", 0.1504, 0.5736, 0.888], ["O", 0.3716, 0.1196, 0.9032], ["O", 0.7051, 0.0259, 0.6782], ["O", 0.8392, 0.7612, 0.9054], ["O", 0.2938, 0.5444, 0.8533], ["O", 0.615, 0.0731, 0.7887], ["Ta", 0.4424, 0.5215, 0.8725], ["O", 0.8286, 0.6811, 0.6298], ["O", 0.4244, 0.8278, 0.8165], ["O", 0.1667, 0.333, 0.9646], ["O", 0.6525, 0.8574, 0.9655], ["O", 0.932, 0.8925, 0.7192], ["Nd", 0.244, 0.7126, 0.6652], ["O", 0.1417, 0.8158, 0.6305], ["O", 0.1219, 0.8981, 0.9139], ["O", 0.9045, 0.9305, 0.8566], ["O", 0.8337, 0.4888, 0.7987], ["O", 0.8177, 0.5064, 0.9177], ["Ta", 0.901, 0.7896, 0.7537], ["O", 0.2908, 0.5103, 0.9086], ["Ta", 0.3242, 0.3847, 0.9338], ["O", 0.617, 0.6782, 0.8602], ["Ta", 0.4916, 0.8237, 0.941], ["O", 0.1603, 0.0379, 0.824], ["O", 0.1348, 0.9906, 0.676], ["O", 0.6634, 0.8513, 0.7219], ["O", 0.3302, 0.1555, 0.9627], ["O", 0.4824, 0.697, 0.6796], ["O", 0.3381, 0.6659, 0.6286], ["Nd", 0.5453, 0.3325, 0.7109], ["O", 0.0874, 0.6407, 0.918], ["O", 0.2108, 0.5752, 0.7743], ["O", 0.5523, 0.3081, 0.7894], ["O", 0.8095, 0.8273, 0.6719], ["Ta", 0.8368, 0.9958, 0.7013], ["O", 0.6756, 0.3251, 0.9652], ["O", 0.7326, 0.3373, 0.744], ["O", 0.8439, 0.1802, 0.9641], ["O", 0.8306, 0.7593, 0.7962], ["O", 0.1669, 0.2102, 0.9182], ["Ta", 0.5892, 0.0295, 0.8301], ["O", 0.5106, 0.0002, 0.6302], ["Ta", 0.6451, 0.1468, 0.6572], ["O", 0.5148, 0.5182, 0.6297], ["O", 0.0058, 0.1688, 0.6772], ["Ta", 0.7079, 0.2799, 0.7843], ["Nd", 0.2148, 0.9493, 0.8643], ["O", 0.1482, 0.3119, 0.6315], ["Ta", 0.5522, 0.6508, 0.72], ["O", 0.5654, 0.771, 0.9094], ["Nd", 0.5949, 0.2874, 0.8753], ["Ta", 0.9821, 0.1579, 0.9356], ["Ta", 0.1914, 0.1731, 0.6591], ["Ta", 0.7499, 0.8639, 0.8826], ["O", 0.7143, 0.234, 0.8324], ["O", 0.6563, 0.3014, 0.6309], ["O", 0.187, 0.2855, 0.7864], ["Ta", 0.9949, 0.1771, 0.772], ["O", 0.016, 0.995, 0.6293], ["O", 0.3509, 0.6736, 0.964], ["O", 0.6877, 0.2124, 0.9113], ["O", 0.8499, 0.6842, 0.9645], ["O", 0.022, 0.4901, 0.6307], ["O", 0.1181, 0.3441, 0.7393], ["Nd", 0.6181, 0.5275, 0.8078], ["Ta", 0.2925, 0.4522, 0.7602], ["O", 0.4661, 0.4789, 0.9639], ["O", 0.9728, 0.4754, 0.8687], ["Ta", 0.295, 0.6331, 0.8129], ["O", 0.4695, 0.4169, 0.9055], ["O", 0.3756, 0.8772, 0.9185], ["Ta", 0.8195, 0.3477, 0.9365], ["O", 0.9919, 0.0257, 0.9643], ["O", 0.8256, 0.3119, 0.6774], ["O", 0.4821, 0.9877, 0.9645], ["O", 0.3269, 0.2824, 0.6854], ["Nd", 0.9926, 0.4746, 0.7387], ["O", 0.4455, 0.3911, 0.8483], ["Ta", 0.9471, 0.708, 0.9289], ["O", 0.0002, 0.6934, 0.7495], ["O", 0.6542, 0.8253, 0.6274], ["O", 0.9025, 0.0762, 0.8081], ["Ta", 0.9679, 0.9398, 0.8166]]}, "definitions": "The barrier for holes is the channel's valence edge less the insulator's, and that for electrons is the insulator's conduction edge less the channel's. By our own rule, the glass's valence edge passes over one filled level for every 20 anions, which in oxides usually puts it 0.2 to 0.7 eV under the highest, and with nitrogen can put it further. Its conduction edge passes over up to as many empty levels that are spread over fewer than ten atoms.", "run_times": ["r²SCAN and HSE06 on the channel's crystal in our DFT code (8 atoms): 8 s on 16 vCPUs (Intel Xeon).", "melt, quench and vibrations of the glass with PET-MAD, 6 runs (99 atoms): 1,035 to 1,217 s each on 4 vCPUs (Intel Xeon).", "r²SCAN relaxation of the glass in our DFT code, 6 runs (99 atoms): 221 to 870 s each on 16 vCPUs (AMD EPYC, Intel Xeon).", "levels of the glass in our DFT code, once with HSE06 and twice with dielectric-dependent PBE0, 6 runs (99 atoms): 238 to 509 s each on 16 vCPUs (AMD EPYC, Intel Xeon).", "melt and quench of the insulator on the channel with PET-MAD, 10 runs (279 atoms): 1,312 to 2,189 s each on 16 vCPUs (AMD EPYC).", "r²SCAN relaxation of the stack in our DFT code, 10 runs (375 atoms): 216 to 638 s each on 16 vCPUs (AMD EPYC, Intel Xeon)."]}